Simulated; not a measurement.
{"formula": "Hf6C5O", "space_group": "C2/m", "property": "orbital make-up of the electronic states", "method": {"name": "r²SCAN, with Löwdin's projections of the states", "program": "our DFT code", "known_error": "In our tests on 61 crystals, our DFT code and VASP agreed within 0.05 eV on a centre and 1 point on a share nine times in ten, but another choice of orbitals often changes a share by 10 to 60% of itself, and typically moves a centre by 0.1 eV, or by 0.3 for an early metal's d and 0.7 for a metal's p."}, "notes": ["Our DFT code projects the states on free atoms' orbitals, made orthogonal by Löwdin's method, and our own script averages over energy, so counts and shares are approximate.", "A shell's centre is the mean energy of the middle 80% of its filled states, over all its element's atoms, and its marks are the means around their 10% and 90% points. Its count includes its share of the bonds, so a formally empty shell has one too.", "What a shell has below the lowest energy that is counted, as in the 2s bands of N, O and F, is left out, so its count can be short.", "Energies are from the Fermi level, and states are counted down to −12 eV. A shell may have gaps between its marks, so its centre is a mean and needn't be a level. Weight in a distant band can pull a mark far out, and the centre too.", "Densities of states are of both spins, and are converged to about 5%, except beside narrow peaks and in dips. Those at the Fermi level are averaged over about 0.1 eV, so beside a steep edge they take in its tail.", "The rest of the states lies in shells that aren't named, such as most elements' outer s, or in no orbital, as between the atoms. Most metals' empty p shells aren't projected on, so their neighbours' counts and shares take in part of that weight.", "These states are calculated without spin–orbit coupling, which would split Hf 5d."], "values": {"filled_shells": {"Hf 5d": {"electrons_per_atom": 2.6, "centre_eV": -4.25, "lower_mark_eV": -9.8, "upper_mark_eV": -1.6}, "C 2p": {"electrons_per_atom": 3.4, "centre_eV": -3.56, "lower_mark_eV": -5.4, "upper_mark_eV": -1.9}, "O 2p": {"electrons_per_atom": 4.9, "centre_eV": -6.7, "lower_mark_eV": -7.3, "upper_mark_eV": -4.3}}, "states_at_the_fermi_level_per_eV_per_atom": 0.18, "mean_states_per_eV_per_atom_in_ranges_from_the_fermi_level": {"−1.5 to 0 eV": 0.13, "−0.3 to 0 eV": 0.17, "0 to 0.3 eV": 0.21, "0 to 1.5 eV": 0.24}, "shares_at_the_fermi_level_percent": {"Hf 5d": 70, "C 2p": 23, "O 2p": 3, "the rest": 4}, "states_at_the_fermi_level_per_eV_per_atom_of_its_element": {"Hf 5d": 0.26, "C 2p": 0.1, "O 2p": 0.076}}, "structure": {"cell": {"a": 5.67, "b": 9.816, "c": 5.668, "beta": 109.55}, "sites": [["Hf", "4i", 0.2434, 0, 0.7581], ["Hf", "8j", 0.2446, 0.1711, 0.2469], ["C", "2a", 0, 0, 0], ["C", "4g", 0, 0.3332, 0], ["C", "4h", 0, 0.1671, 0.5], ["O", "2d", 0, 0.5, 0.5]], "relaxed_in": "r²SCAN", "starting_structure": "a calculated one from the Alexandria database"}, "ground_state": {"method": "r²SCAN", "program": "our DFT code", "energy_above_hull_meV_per_atom": 0, "magnetic_order": "none"}, "notes_on_the_results": {"notes": ["Within 1.5 eV of the Fermi level the density of states, per eV and atom and averaged over about 0.1 eV, is highest (0.30) at the upper end of that range. Within 1.5 eV of the Fermi level it is lowest (0.10) at −1.05 eV."]}, "run_times": {"this_property": ["Our DFT code, r²SCAN single point with density of states (12 atoms, 448 k-points, 2,352-point k-mesh for the density of states): 55 s on 16 vCPUs (AMD EPYC)."]}}